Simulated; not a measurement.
{"formula": "Ba2NiTeO6", "space_group": "R-3m", "property": "surface energy and band edges", "of": {"face": "(0 1 -1 5)", "terminations": ["Te, with NiO2 at 0.14 Å beneath it as cut", "NiO2, with 2 O at 0.40 Å beneath it as cut"]}, "method": {"name": "r²SCAN+U (U = 2.4 eV on Ni) on a slab", "program": "dft"}, "notes": ["The cut breaks 24.3 Ba–O (2.85 to 3.10 Å), 4.1 Te–O (1.93 Å) and 2.7 Ni–O (2.03 Å) bonds per nm², for the two new faces together.", "The slab's two sides differ, so its energy and stress are their means, and any pair of numbers is in the order of the terminations.", "With a U, the d or f electrons at a face may have several states, and no other was sought.", "The slab is bare and stoichiometric. A learned potential (PET-OMat) chose its cut.", "The values leave out spin–orbit coupling.", "The remaining notes are on the crystal's structure and ground state.", "In our tests on oxides of divalent Mn or Ni, the gap in r²SCAN with a U was mostly too narrow, by up to 1.8 eV.", "r²SCAN+U can choose the wrong magnetic order, or give one to a crystal that really has none."], "caution": "Some of these results are doubtful; see the notes after them.", "values": {"mean_surface_energy_J_per_m2": null, "ionisation_energy_eV": null, "electron_affinity_eV": null}, "structure": {"cell": {"a": 5.815, "c": 28.67}, "sites": [["Ba", "6c", 0, 0, 0.126], ["Ba", "6c", 0, 0, 0.2841], ["Ni", "6c", 0, 0, 0.4062], ["Te", "3a", 0, 0, 0], ["Te", "3b", 0, 0, 0.5], ["O", "18h", 0.1524, 0.8476, 0.4591], ["O", "18h", 0.1557, 0.8443, 0.0391]], "relaxed_in": "r²SCAN+U (U = 2.4 eV on Ni)", "starting_structure": "a measured one from the Crystallography Open Database", "slab": {"atoms": 120, "thickness_A": 22.7, "surface_cell": {"a": 5.81, "b": 13.05, "gamma": 102.9}}}, "ground_state": {"method": "r²SCAN+U", "program": "dft", "energy_above_hull_meV_per_atom": 0, "magnetic_order": "antiferromagnetic"}, "notes_on_the_results": {"notes": ["As cut, the slab has an electric field inside, from a polar cut or from charge that passes between its sides, and it wasn't relaxed. Another termination of this face needn't have one. Such a field tilts a slab's levels, and makes its energy depend on its thickness. So its figures are unreliable, and none is given as a value."], "on_the_method": {"known_error": "None applies, since it gives no value."}}, "run_times": {"this_property": ["The learned potential PET-OMat, first guess at the structure, which DFT may not use (40 atoms): 9 s on 4 vCPUs (Intel Xeon).", "The learned potential PET-OMat, screening and relaxations of candidate slabs, 8 runs: from 9 s (at most 96 atoms) to 21 min (at most 200 atoms, 8 faces) on 16 vCPUs, summing to 37 min.", "r²SCAN+U relaxation in a fixed cell, 7 runs (spin-polarised, cell with vacuum): from 4.9 min (120 atoms, 4 k-points, 7 steps) to 20 min (200 atoms, 4 k-points, 8 steps) on 16 vCPUs (AMD EPYC), summing to 58 min.", "r²SCAN+U relaxation in a fixed cell (200 atoms, 4 k-points, spin-polarised, cell with vacuum, 8 steps): 8.1 min on 32 vCPUs (AMD EPYC).", "r²SCAN+U single point, 21 runs (spin-polarised): from 25 s (40 atoms, 24 k-points) to 13 min (120 atoms, 8 k-points, cell with vacuum) on 16 vCPUs (AMD EPYC), summing to 82 min.", "r²SCAN+U single point, 4 runs (spin-polarised, cell with vacuum): from 6.1 min (240 atoms, 4 k-points) to 91 min (120 atoms, 50 k-points) on 32 vCPUs, summing to 2.5 h.", "r²SCAN+U single point with band energies, 4 runs (spin-polarised): from 17 s (40 atoms, 12 k-points, bands at 1 k-point) to 21 min (200 atoms, 4 k-points, bands at 14 k-points, cell with vacuum) on 16 vCPUs, summing to 60 min.", "r²SCAN+U single point with band energies (240 atoms, 4 k-points, bands at 10 k-points, spin-polarised, cell with vacuum): 11 min on 32 vCPUs (AMD EPYC).", "HSE06 single point with band energies (40 atoms, 12 k-points, bands at 2 k-points, spin-polarised): 64 s on 32 vCPUs (AMD EPYC).", "HSE06 single point, out of memory, 2 runs (spin-polarised, cell with vacuum): 30 s (160 atoms, 2 k-points) and 1.9 min (120 atoms, 4 k-points) on 16 vCPUs (AMD EPYC).", "HSE06 single point, 2 runs (120 atoms, 2 k-points, spin-polarised, cell with vacuum): 5.0 to 6.7 h each on 32 vCPUs (Intel Xeon).", "Together these used 525 vCPU-hours.", "These runs were for 7 cuts of its faces together."]}}